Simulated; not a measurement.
{"formula": "C8H8O2S2", "space_group": "P-1", "property": "refractive index and optical absorption", "method": {"name": "r²SCAN+rVV10 by independent particles, moved to HSE06's gap, without excitons, local fields, phonons or spin–orbit coupling", "program": "dft", "known_error": "In our tests on three crystals of molecules or rare-gas atoms the refractive index was 6 to 9% too high, partly because their relaxed cells are denser than the measured ones."}, "notes": ["Local fields, which are strong in a molecule or a molecular ion, would lower the index most along its bonds, and can halve the birefringence, though they hardly changed a carbonate's.", "The onsets rest on HSE06's gap, which is too narrow in such crystals, and leave out excitons, which lower a real edge and so take back much of that error, or reverse it. In our two tests, that gap lay 0.3 and 0.4 eV above the measured edge of absorption.", "Coordinates of k are in the reciprocal axes of the conventional cell."], "caution": "The crystal's structure or ground state is in some doubt; see the notes after the results.", "structure": {"cell": {"a": 3.819, "b": 5.674, "c": 9.432, "alpha": 85.8, "beta": 79.73, "gamma": 87.53}, "sites": [["C", "2i", 0.0541, 0.4675, 0.3494], ["C", "2i", 0.146, 0.3191, 0.5888], ["C", "2i", 0.187, 0.2967, 0.4355], ["C", "2i", 0.2877, 0.1889, 0.123], ["H", "2i", 0.1182, 0.0483, 0.1783], ["H", "2i", 0.3344, 0.1406, 0.395], ["H", "2i", 0.3103, 0.1858, 0.0064], ["H", "2i", 0.4493, 0.8312, 0.8477], ["O", "2i", 0.2746, 0.1716, 0.6695], ["S", "2i", 0.0891, 0.4736, 0.1651]], "relaxed_in": "r²SCAN+rVV10", "starting_structure": "a measured one from the Crystallography Open Database"}, "values": {"refractive_index_at_long_wavelengths": 2.1, "electronic_permittivity": 4.43, "refractive_index_at_589_nm": 2.61, "refractive_index_at_589_nm_by_polarisation": {"at 30° from a": 1.89, "at 31° from b": 2.0, "at 18° from c": 3.6}, "birefringence_at_long_wavelengths": 0.916, "birefringence_at_589_nm": 1.713, "abbe_number": null, "onset_of_direct_absorption_at_1_per_μm_eV": 1.96, "onset_above_band_gap_eV": 0.08, "onset_of_direct_absorption_at_10_per_μm_eV": 2.32, "direct_absorption_at_589_nm_per_μm": 6.4, "efficiency_of_an_ideal_solar_cell_0.5_μm_thick_by_direct_absorption_percent": 22.2}, "ground_state": {"method": "r²SCAN+rVV10", "program": "dft", "energy_above_hull_meV_per_atom": 216, "magnetic_order": "none"}, "notes_on_the_results": {"notes": ["Every transition is moved up by 0.61 eV, which makes the least direct gap 1.96 eV, as in HSE06. The band gap in HSE06 is 1.88 eV, and without phonons nothing is absorbed between the two.", "The transition across r²SCAN+rVV10's least direct gap, at a point near k = (0.07, 0, 0.17), is weak: its Kane energy 2|p|²/m is 0.10 eV, as a mean over polarisations. No transition at that point up to 3.0 eV higher has a mean Kane energy of 1 eV.", "Some polarisation reaches 1 per μm at 1.96 eV, and at 2.30 eV all of them do, a spread of 0.34 eV. The first polarisation lies at 32° from a and the last at 17° from b, 88° apart.", "Up to 9 eV, the mean ε₂, smoothed by 0.1 eV, has peaks of 6.7 at 2.5 eV, 3.9 at 4.8 eV, 2.9 at 5.7 eV and 1.3 at 7.1 eV.", "Light of 589 nm lies above the direct gap, so the index there is the real part of a complex one, which we haven't tested and which can change fast with the wavelength. The mean index doesn't rise from 656 nm to 486, where it is 2.52 and 1.89, so it has no Abbe number.", "Sunlight (AM1.5G) offers 17.5 mA/cm² above the band gap of 1.88 eV, of which a film 500 nm thick on a mirror, with no reflection at its front, absorbs 15.3 by direct transitions. With only the radiative loss of a perfect absorber with that gap, a film's efficiency would be 22.2%.", "The remaining notes are on the crystal's structure and ground state.", "Its volume ends 8% smaller than in the measured structure from which it began. The calculation leaves out thermal and zero-point expansion.", "In our tests on crystals of molecules, so narrow a gap in r²SCAN+rVV10 was typically 25 to 40% narrower than HSE06's, which may itself be too narrow."]}, "run_times": {"this_property": ["HSE06 single point with band energies (20 atoms, 84 k-points, bands at 9 k-points): 22 s on 16 vCPUs (AMD EPYC).", "r²SCAN+rVV10 single point with independent-particle optics (20 atoms, 96 k-points, 81 bands, k·p interpolation between the k-points): 20 s on 16 vCPUs (AMD EPYC).", "r²SCAN+rVV10 single point with independent-particle optics (20 atoms, 96 k-points, 1 k-point for the optics, 25 empty bands): 12 s on 16 vCPUs (AMD EPYC).", "Together these used 14 vCPU-minutes."]}}